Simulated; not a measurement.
{"formula": "KNiPaS3", "space_group": "Cmcm", "property": "refractive index and optical absorption", "method": {"name": "r²SCAN by independent particles, moved to HSE06's gap, without excitons, local fields, phonons or spin–orbit coupling", "program": "dft", "known_error": "In our tests on 54 crystals with direct gaps over 1.2 eV, it missed the refractive index measured below the gap by 3% on average, while Abbe numbers were about a quarter too high, and absorption near the edge was often only half the measured."}, "notes": ["The onsets share the error of HSE06's gap. In our three tests on gaps that end in an empty f level, HSE06 without spin–orbit coupling lay 0 to 1.1 eV above the measured optical gap.", "Coordinates of k are in the reciprocal axes of the conventional cell.", "The remaining notes are on the crystal's structure and ground state.", "Few compounds of Pa have been made, so a missing competing phase is likelier than usual.", "With spin–orbit coupling a gap in r²SCAN is usually too narrow, so it needn't be nearer the real one than the gap without."], "caution": "Some of these results are doubtful; see the notes after them.", "structure": {"cell": {"a": 3.892, "b": 14.018, "c": 10.052}, "sites": [["K", "4c", 0, 0.2583, 0.25], ["Ni", "4c", 0, 0.5276, 0.25], ["Pa", "4a", 0, 0, 0], ["S", "4c", 0, 0.9385, 0.25], ["S", "8f", 0, 0.3773, 0.5693]], "relaxed_in": "r²SCAN", "starting_structure": "a calculated one from the Alexandria database"}, "values": {"refractive_index_at_long_wavelengths": 2.79, "electronic_permittivity": 7.93, "refractive_index_at_589_nm": 3.56, "refractive_index_at_589_nm_by_polarisation": {"along a": 3.64, "along b": 2.74, "along c": 4.31}, "birefringence_at_long_wavelengths": 0.808, "birefringence_at_589_nm": 1.562, "abbe_number": null, "onset_of_direct_absorption_at_1_per_μm_eV": 1.6, "onset_above_band_gap_eV": 0.06, "onset_of_direct_absorption_at_10_per_μm_eV": 1.92, "direct_absorption_at_589_nm_per_μm": 19, "efficiency_of_an_ideal_solar_cell_0.5_μm_thick_by_direct_absorption_percent": 29.5}, "ground_state": {"method": "r²SCAN", "program": "dft", "energy_above_hull_meV_per_atom": 0, "magnetic_order": "none"}, "notes_on_the_results": {"notes": ["Every transition is moved up by 0.87 eV, which makes the least direct gap 1.54 eV, as in HSE06. That is also its band gap.", "The transition across r²SCAN's least direct gap, at the zone-boundary point k = (0, 1, 0), is forbidden or nearly so: its Kane energy 2|p|²/m is under 0.01 eV. No transition at that point up to 3.0 eV higher has a mean Kane energy of 1 eV.", "Some polarisation reaches 1 per μm at 1.58 eV, and at 1.97 eV all of them do, a spread of 0.38 eV. By axis, it is first reached at 1.58 eV along a, 1.97 eV along b and 1.76 eV along c.", "Up to 9 eV, the mean ε₂, smoothed by 0.1 eV, has peaks of 9.0 at 2.4 eV, 6.5 at 5.0 eV and 5.6 at 8.4 eV.", "Light of 589 nm lies above the direct gap, so the index there is the real part of a complex one, which we haven't tested and which can change fast with the wavelength. The mean index doesn't rise from 656 nm to 486, where it is 3.42 and 2.50, so it has no Abbe number.", "The mean indices, the absorption, its onsets and the efficiency are from n and k averaged over the three principal polarisations, whose permittivities are the eigenvalues of the complex tensor. The electronic permittivity is the mean of those eigenvalues in the static limit, and so needn't be the mean index squared. At 589 nm the three polarisations have indices of 2.74, 3.64 and 4.31, and coefficients 4πk/λ of 4.7, 10 and 41 per μm. Where the polarisations differ much, a real film or powder can be far from their mean, depending on its grains' size and orientation.", "Sunlight (AM1.5G) offers 27.5 mA/cm² above the band gap of 1.54 eV, of which a film 500 nm thick on a mirror, with no reflection at its front, absorbs 25.7. With only the radiative loss of a perfect absorber with that gap, a film's efficiency would be 29.5%. That is as uncertain as the absorption near the edge.", "The shift exceeds the gap that it corrects, so the strength of the absorption near the edge is uncertain. If p, d or f levels of Pa form a band edge, spin–orbit coupling mixes them, which can brighten a weak or forbidden transition, though not one that parity forbids, and can shrink the spread between polarisations. r²SCAN misplaces the f levels of Pa, so the transitions from or to them are unreliable.", "Spin–orbit coupling, which is left out, narrows the least direct gap by 0.08 eV, and may move the onsets by as much.", "The remaining notes are on the crystal's structure and ground state.", "At its size, the gap in r²SCAN is typically 20 to 40% too narrow, by our tests, and can be under half the real one."]}, "run_times": {"this_property": ["HSE06 single point with band energies (12 atoms, 81 k-points, bands at 5 k-points): 2.7 min on 16 vCPUs (AMD EPYC).", "r²SCAN single point with independent-particle optics (12 atoms, 120 k-points, 60-point k-mesh for the optics, 144 bands, k·p interpolation between the k-points): 3.2 min on 4 vCPUs (Intel Xeon).", "r²SCAN single point with independent-particle optics (12 atoms, 120 k-points, 1 k-point for the optics, 52 empty bands): 49 s on 4 vCPUs (Intel Xeon).", "Together these used 59 vCPU-minutes."]}}